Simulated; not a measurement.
{"title": "First ligand exchange, on hydroxylated α-Al₂O₃(0001), with 15.3 bridging OH per nm²: Ta(NtBu)(NEt₂)₃ binds at O–H and loses NEt₂ as HNEt₂", "sort": "first ligand exchange", "process": "Steps of this sort occur in a precursor's half-cycle of atomic layer deposition. These molecules and this surface are one of many combinations that were calculated for comparison, and need not be a working process.", "equation": "O–H* + Ta(NtBu)(NEt₂)₃ → O–Ta(NtBu)(NEt₂)₂* + HNEt₂", "notation": "A star marks what is bound to the surface. NtBu is tert-butylimido and NEt₂ is diethylamido.", "surface": "hydroxylated α-Al₂O₃(0001), with 15.3 bridging OH per nm²", "molecules": ["Ta(NtBu)(NEt₂)₃, (tert-butylimido)tris(diethylamido)tantalum (TBTDET)", "HNEt₂, diethylamine"], "series": [{"series": "on several surfaces: Ta(NtBu)(NEt₂)₃ binds at X–H and loses NEt₂ as HNEt₂", "what_changes": "the surface", "here": "hydroxylated α-Al₂O₃(0001), with 15.3 bridging OH per nm²"}, {"series": "on hydroxylated α-Al₂O₃(0001), with 15.3 bridging OH per nm²: M(NtBu)(NEt₂)₃ binds at O–H and loses NEt₂ as HNEt₂", "what_changes": "the central atom M", "here": "Ta"}, {"series": "on hydroxylated α-Al₂O₃(0001), with 15.3 bridging OH per nm²: Ta(NtBu)L₃ binds at O–H and loses L as HL", "what_changes": "the ligand L", "here": "NEt₂"}, {"series": "on hydroxylated α-Al₂O₃(0001), with 15.3 bridging OH per nm²: Ta(NtBu)(NEt₂)₃ loses one NEt₂ after another, the first as it arrives from the gas", "what_changes": "the number of ligands already lost", "here": 0}], "method": {"slab": "The slab was cut from the bulk crystal, with 4 Al–O₃–Al layers, of which the lowest is held. Each outer Al was replaced by three H. Its back is bare and relaxed. The cell has r²SCAN+rVV10's own lattice constants. For this record DFT relaxed all but the 35 held atoms of the slab's 154 (Al₄₉H₂₁O₈₄), in a periodic cell of 12.58 by 12.58 Å at 120° (1.37 nm²) that is 27.5 Å high.", "dft": "Plane-wave PAW DFT in our DFT code, with a cutoff of 540 eV (around which the plane waves fade out), the Γ point alone, Gaussian smearing of 0.01 eV and a dipole correction. Each gas is one molecule in a box, at the same cutoff. Structures were converged on r²SCAN+rVV10's own forces, to 0.03 eV/Å unless a doubt says otherwise, by our optimiser, in which a learned potential only chooses the next point. Each energy is then a single point with a search for lower electronic states, magnetic ones included. The values in HSE06-D3(BJ), rev-vdW-DF2, RPBE and ωB97M-V are such single points on r²SCAN+rVV10's structures, and not those methods' own minima or saddles. RPBE has no dispersion term, so can put a state that dispersion binds, as it does a large adsorbed molecule, far too high.", "search": "Paths were searched with the potential PET-MAD (PET-MAD-S 1.6, learned from r²SCAN without spin), with D3(BJ) added. From 28 choices of reacting atoms it relaxed 328 poses with the bonds half made, tried to climb from 38 of them to saddles, and drove the bonds from 20 other starts, and found 43 paths, repeats included. The choices were of these sorts: at an OH bonded to two Al, with that group's own hydrogen; at an OH bonded to two Al, with the proton of a neighbour, an OH bonded to two Al; at an OH bonded to two Al, with that group's own hydrogen, from a start that also touches an OH bonded to two Al. A second learned potential made 192 further searches for saddles and relaxed 200 poses of the adsorbed gas. 5 of the lowest paths were then tried in DFT. The record gives one that runs downhill from the gas if there is one, and otherwise the lowest, preferring those without side reactions. Each saddle has a negative curvature in DFT, and was followed down on both sides. A lower path, or another reaction altogether, may exist. Any barrier between the gas and the path's start wasn't searched for in DFT.", "zero_point_terms": "They are harmonic, from the vibrations of 18 atoms at and around the reacting bonds, with all the others held. Each is for r²SCAN+rVV10's own states, and needn't suit a method whose value is between others. None is given for a value whose free molecule isn't wholly among those atoms.", "warnings": "The optimiser's points go through the program's interface for dynamics, which can warn of a trajectory's energy whenever the search jumps to an unrelated structure. A real change of electronic state at a given structure shows against its single point, and is then listed as a doubt."}, "known_errors": ["This sort of step missed our check against measurements. Against 4 measured apparent activation energies, of silanes with silica's OH and of water with Al–CH₃, with zero-point terms added, r²SCAN+rVV10 was off by 0.27 eV on average (31% of their mean size), and too low in 2. On the same structures the error was 0.26 eV (30%) in HSE06-D3(BJ), 0.28 eV (33%) in rev-vdW-DF2, 0.48 eV (56%) in RPBE. Of 5 differences over 0.3 eV between those cases, r²SCAN+rVV10 had the right sign in 3, and was off by 0.45 eV (55%) on average. One reference was measured in supercritical CO₂, and one is our slope through two measured rates. No barrier of a metal precursor, or on a nitride, was checked. As a rough test of energies, one molecule's ligand exchanges in r²SCAN+rVV10 released this share of a whole cycle's measured heat, which includes the film's condensation: 72% for Al₂O₃.", "In 97 random steps of this kind, searched with one potential, a second search with twice the tries found a path more than 0.1 eV lower, or one with no barrier, in 16, where barriers averaged 0.9 eV. Three slower ones hadn't ended, and neither search can find a mechanism that wasn't among its routes.", "On our structures, mostly of non-metals, VASP's single points repeated 133 of r²SCAN+rVV10's barriers to 0.008 eV on average (1% of their mean size), and 159 reaction energies to 0.012 eV (1%). A finer k-mesh moved such values by under 0.01 eV on average (under 1%), and by 0.17 eV at most.", "Energies are electronic ones, extrapolated to no smearing, with no zero-point, thermal or entropy terms and no spin–orbit coupling. They hold for this slab and coverage, and the slab's size wasn't varied for this case."], "doubts": ["Some of these results are doubtful; see the notes after them."], "reacting_bonds": {"site_and_mechanism": "at an OH bonded to two Al, with the proton of a neighbour, an OH bonded to two Al", "bonds_to_form": ["H135–N172", "Ta155–O128"], "bonds_to_break": ["O114–H135"], "bonds_free_to_break_or_stay": ["Ta155–N172"]}, "outcome": "Two saddles were found on the path.", "values": [{"quantity": "barrier", "definition": "The energy of saddle 1 less that of the adsorbed complex. It's the path's largest rise from a minimum to a later saddle. The path itself starts 0.13 eV above the latter, and no barrier between those two was calculated. In HSE06-D3(BJ), RPBE and ωB97M-V, another of the path's saddles or minima gives a larger value, which is the one given.", "eV": {"r²SCAN+rVV10": 1.04, "HSE06-D3(BJ)": 1.08, "rev-vdW-DF2": 1.1, "RPBE": 2.52, "ωB97M-V": 1.05}, "agreement": "The slab's 4 methods with dispersion span 0.06 eV, or 6% of r²SCAN+rVV10's value.", "zero_point_term_to_add_eV": {"r²SCAN+rVV10": -0.04}}, {"quantity": "saddle's energy from the gas", "definition": "The energy of saddle 1 less that of the reactants apart. It's negative where the saddle lies below the gas's level. In HSE06-D3(BJ), RPBE and ωB97M-V, another of the path's saddles or minima gives a larger value, which is the one given.", "eV": {"r²SCAN+rVV10": -0.22, "HSE06-D3(BJ)": -0.36, "rev-vdW-DF2": 0.01, "RPBE": 3.16, "ωB97M-V": -0.33}, "agreement": "The slab's 4 methods with dispersion lie on both sides of zero, and span 0.37 eV, or 168% of r²SCAN+rVV10's value. RPBE, without dispersion, has the opposite sign to r²SCAN+rVV10."}, {"quantity": "reverse barrier, out of an earlier well", "definition": "The energy of saddle 1 less that of intermediate 1. It's the largest such rise on the way back from the path's end. In RPBE, another of the path's saddles or minima gives a larger value, which is the one given. Intermediate 1 comes before the step's own change is complete, and from the path's end back to it the largest rise is only 0.06 eV in r²SCAN+rVV10.", "eV": {"r²SCAN+rVV10": 0.24, "HSE06-D3(BJ)": 0.23, "rev-vdW-DF2": 0.21, "RPBE": 0.24, "ωB97M-V": 0.25}, "agreement": "The slab's 4 methods with dispersion span 0.04 eV, or 17% of r²SCAN+rVV10's value.", "zero_point_term_to_add_eV": {"r²SCAN+rVV10": -0.01}}, {"quantity": "largest rise", "definition": "Each method's own largest rise from one state to a later one, between the reactants and the products, among the states that it calculated. In r²SCAN+rVV10 it's from the adsorbed complex to saddle 1.", "eV": {"r²SCAN+rVV10": 1.04, "HSE06-D3(BJ)": 1.08, "rev-vdW-DF2": 1.1, "RPBE": 3.16, "ωB97M-V": 1.05}, "agreement": "The slab's 4 methods with dispersion span 0.06 eV, or 6% of r²SCAN+rVV10's value.", "zero_point_term_to_add_eV": {"r²SCAN+rVV10": -0.04}}, {"quantity": "adsorption energy", "definition": "The energy of the adsorbed complex less that of the reactants apart. It's negative where the gas binds, before it reacts. Only places near the reacting sites were searched.", "eV": {"r²SCAN+rVV10": -1.26, "HSE06-D3(BJ)": -1.44, "rev-vdW-DF2": -1.09, "RPBE": 0.64, "ωB97M-V": -1.38}, "agreement": "The slab's 4 methods with dispersion agree on the sign, and span 0.35 eV, or 28% of r²SCAN+rVV10's value. RPBE, without dispersion, has the opposite sign to r²SCAN+rVV10."}, {"quantity": "reaction energy", "definition": "The energy of the products apart less that of the reactants apart. It's negative where the step releases energy. The surface after was relaxed from this path's end, and may not be in its lowest form.", "eV": {"r²SCAN+rVV10": -0.89, "HSE06-D3(BJ)": -1.14, "rev-vdW-DF2": -0.66, "RPBE": 1.22, "ωB97M-V": -1.05}, "agreement": "The slab's 4 methods with dispersion agree on the sign, and span 0.48 eV, or 54% of r²SCAN+rVV10's value. RPBE, without dispersion, has the opposite sign to r²SCAN+rVV10."}, {"quantity": "reaction energy to the lowest product found", "definition": "The same equation's energy, to the lowest product of a separate search over sites and conformers, which a learned potential proposed and DFT relaxed. No path to that product was calculated. This case's series take this value. Its route or site, before it relaxed: at an OH bonded to two Al, with that group's own hydrogen, from a start that also touches an OH bonded to two Al. In it O114 is bonded to H135, Al110 and Al100; O121 is bonded to Al107, Al100 and Ta155; Ta155 is bonded to N160, O121, N187, N202, O128 and O113.", "eV": {"r²SCAN+rVV10": -1.86, "HSE06-D3(BJ)": -2.08, "rev-vdW-DF2": -1.6, "RPBE": 0.44, "ωB97M-V": -2.04}, "agreement": "The slab's 4 methods with dispersion agree on the sign, and span 0.48 eV, or 26% of r²SCAN+rVV10's value. RPBE, without dispersion, has the opposite sign to r²SCAN+rVV10."}, {"quantity": "reaction energy before anything leaves", "definition": "The energy of the path's end less that of the reactants apart.", "eV": {"r²SCAN+rVV10": -0.29, "HSE06-D3(BJ)": -0.44, "rev-vdW-DF2": -0.1, "RPBE": 2.92, "ωB97M-V": -0.46}, "agreement": "The slab's 4 methods with dispersion agree on the sign, and span 0.36 eV, or 124% of r²SCAN+rVV10's value. RPBE, without dispersion, has the opposite sign to r²SCAN+rVV10."}, {"quantity": "desorption energy of what leaves", "definition": "The energy of the products apart less that of the path's end. It includes the surface's relaxation afterwards, and no barrier to it was searched for.", "eV": {"r²SCAN+rVV10": -0.6, "HSE06-D3(BJ)": -0.7, "rev-vdW-DF2": -0.55, "RPBE": -1.7, "ωB97M-V": -0.6}, "agreement": "The slab's 4 methods with dispersion agree on the sign, and span 0.15 eV, or 25% of r²SCAN+rVV10's value. RPBE, without dispersion, has the same sign as r²SCAN+rVV10."}], "notes": ["Where two minima follow each other on the path, the saddle between them wasn't located. They can differ in conformation or in bonding.", "No rate is given, since the barrier or the vibrations that were calculated don't support one."], "states": {"about": "All of these are r²SCAN+rVV10's, unless a key names another method. An atom's number is its place in the cell, and a bonded neighbour is any atom within about 1.3 times the sum of the covalent radii, which at a saddle can be a mere contact. Energies count from the surface before the step, with any arriving gas far away. An imaginary wavenumber is from DFT's curvature along a direction that the optimiser's model gave, so its size is a lower limit. Stiff vibrations are the harmonic ones above 1300 cm⁻¹, of the atoms around the reacting bonds alone. A slab's gap and edges are those of the whole thin slab at its k-points, surface states and underside included, so they aren't the material's own. Where a molecule has no bound empty level, its LUMO is a state of its box. The dipole is the whole cell's, and is positive where its positive end is on top.", "in_order": [{"state": "the surface before the step", "is": "a minimum", "lengths_Å": {"O114–H135": 0.96}, "stiff_vibrations_per_cm": [3614, 3837], "bonded_neighbours_Å": {"O114": "H135 0.96, Al110 1.83, Al100 1.94", "O128": "H151 0.97, Al109 1.82, Al100 1.93", "H135": "O114 0.96"}, "bader_charges_e": {"O114": -1.43, "O128": -1.5, "H135": 0.57}, "gap_eV": {"r²SCAN+rVV10": 5.0, "HSE06-D3(BJ)": 5.69}, "band_edges_from_the_vacuum_eV": {"r²SCAN+rVV10": {"highest_filled": -5.57, "lowest_empty": -0.57}, "HSE06-D3(BJ)": {"highest_filled": -6.32, "lowest_empty": -0.63}}, "dipole_e_Å": 0.84}, {"state": "the arriving gas", "is": "a molecule of TaC₁₆H₃₉N₄", "lengths_Å": {"Ta155–N172": 1.98}, "bonded_neighbours_Å": {"Ta155": "N160 1.78, N172 1.98, N187 2.00, N202 2.02", "N172": "C171 1.46, C173 1.46, Ta155 1.98"}, "bader_charges_e": {"Ta155": 2.5, "N172": -1.24}, "homo_lumo_gap_eV": {"r²SCAN+rVV10": 4.31, "HSE06-D3(BJ)": 4.84}}, {"state": "the adsorbed complex", "is": "a minimum off the path, the lowest that was found with the gas whole, which may lie at another site", "energy_eV": -1.26, "lengths_Å": {"Ta155–N172": 1.98, "H161–H139": 1.9, "H195–H142": 1.99}, "bonded_neighbours_Å": {"H139": "O118 0.96", "H142": "O122 0.96", "Ta155": "N160 1.79, N172 1.98, N202 2.00, N187 2.00", "H161": "C156 1.09", "N172": "C171 1.46, C173 1.46, Ta155 1.98", "H195": "C188 1.10"}, "bader_charges_e": {"H139": 0.57, "H142": 0.57, "Ta155": 2.5, "H161": 0.0, "N172": -1.24, "H195": 0.0, "sum over the atoms from the gas": 0.01}, "gap_eV": {"r²SCAN+rVV10": 4.06, "HSE06-D3(BJ)": 4.58}, "dipole_e_Å": 0.94}, {"state": "the path's start", "is": "a minimum", "energy_eV": -1.13, "lengths_Å": {"H135–N172": 3.57, "Ta155–O128": 5.38, "O114–H135": 0.96, "Ta155–N172": 2.0}}, {"state": "saddle 1", "is": "a saddle", "energy_eV": -0.22, "lengths_Å": {"H135–N172": 1.92, "Ta155–O128": 2.53, "O114–H135": 0.97, "Ta155–N172": 2.14}, "angles_deg": {"O114–H135–N172": 169, "Ta155–N172–H135": 102, "N172–Ta155–O128": 81}, "imaginary_wavenumber_per_cm": 29, "bonded_neighbours_Å": {"O114": "H135 0.97, Al110 1.80, Al100 1.86", "O128": "H151 0.98, Al109 1.90, Al100 2.33, Ta155 2.53", "H135": "O114 0.97", "Ta155": "N160 1.77, N202 2.02, N187 2.13, N172 2.14, O128 2.53", "N172": "C173 1.47, C171 1.47, Ta155 2.14"}, "bader_charges_e": {"O114": -1.5, "O128": -1.46, "H135": 0.61, "Ta155": 2.55, "N172": -1.23}, "gap_eV": {"r²SCAN+rVV10": 3.43, "HSE06-D3(BJ)": 4.03}, "dipole_e_Å": 0.78, "other_bonds_since_the_reactants": "Al100–O128 parted"}, {"state": "intermediate 1", "is": "a minimum", "energy_eV": -0.46, "lengths_Å": {"H135–N172": 2.07, "Ta155–O128": 2.27, "O114–H135": 0.96, "Ta155–N172": 2.2}, "bonded_neighbours_Å": {"O114": "H135 0.96, Al110 1.80, Al100 1.87", "O128": "H151 0.99, Al109 1.94, Al100 2.38, Ta155 2.27", "H135": "O114 0.96", "Ta155": "N160 1.78, N202 2.02, N187 2.16, N172 2.20, O128 2.27", "N172": "C171 1.47, C173 1.47, Ta155 2.20"}, "bader_charges_e": {"O114": -1.48, "O128": -1.44, "H135": 0.6, "Ta155": 2.58, "N172": -1.23}, "gap_eV": {"r²SCAN+rVV10": 3.34, "HSE06-D3(BJ)": 3.94}, "dipole_e_Å": 0.61, "other_bonds_since_the_reactants": "Al100–O128 parted"}, {"state": "intermediate 2", "is": "a minimum", "energy_eV": -0.3, "lengths_Å": {"H135–N172": 1.65, "Ta155–O128": 2.22, "O114–H135": 1.01, "Ta155–N172": 2.22}, "other_bonds_since_the_reactants": "Al100–O128 parted"}, {"state": "saddle 2", "is": "a saddle", "energy_eV": -0.23, "lengths_Å": {"H135–N172": 1.3, "Ta155–O128": 2.16, "O114–H135": 1.21, "Ta155–N172": 2.34}, "angles_deg": {"O114–H135–N172": 177, "Ta155–N172–H135": 104, "N172–Ta155–O128": 83}, "imaginary_wavenumber_per_cm": 634, "bonded_neighbours_Å": {"O114": "H135 1.21, Al110 1.77, Al100 1.82", "O128": "H151 0.99, Al109 1.95, Ta155 2.16", "H135": "O114 1.21, N172 1.30", "Ta155": "N160 1.78, N202 2.01, N187 2.12, N172 2.34, O128 2.16", "N172": "H135 1.30, C171 1.47, C173 1.48, Ta155 2.34"}, "bader_charges_e": {"O114": -1.57, "O128": -1.41, "H135": 0.56, "Ta155": 2.58, "N172": -1.2}, "gap_eV": {"r²SCAN+rVV10": 3.48, "HSE06-D3(BJ)": 4.12}, "dipole_e_Å": 0.76, "other_bonds_since_the_reactants": "Al100–O128 parted"}, {"state": "the path's end", "is": "a minimum", "energy_eV": -0.29, "lengths_Å": {"H135–N172": 1.09, "Ta155–O128": 2.11, "O114–H135": 1.51, "Ta155–N172": 2.44}, "bonded_neighbours_Å": {"O114": "Al110 1.75, Al100 1.79", "O128": "H151 0.99, Al109 1.98, Ta155 2.11", "H135": "N172 1.09", "Ta155": "N160 1.78, N202 2.01, N187 2.09, N172 2.44, O128 2.11", "N172": "H135 1.09, C171 1.48, C173 1.48, Ta155 2.44"}, "bader_charges_e": {"O114": -1.62, "O128": -1.4, "H135": 0.51, "Ta155": 2.58, "N172": -1.17}, "gap_eV": {"r²SCAN+rVV10": 3.63, "HSE06-D3(BJ)": 4.25}, "dipole_e_Å": 0.87, "other_bonds_since_the_reactants": "Al100–O128 parted"}, {"state": "the surface after the step", "is": "a minimum", "lengths_Å": {"Ta155–O128": 2.26}, "stiff_vibrations_per_cm": [3407], "bonded_neighbours_Å": {"O114": "Al110 1.81, Al100 1.91, Ta155 2.10", "O128": "H151 0.98, Al109 1.85, Al100 2.01, Ta155 2.26", "Ta155": "N160 1.78, N202 2.01, N187 2.07, O114 2.10, O128 2.26"}, "bader_charges_e": {"O114": -1.55, "O128": -1.48, "Ta155": 2.64}, "gap_eV": {"r²SCAN+rVV10": 3.36, "HSE06-D3(BJ)": 3.98}, "band_edges_from_the_vacuum_eV": {"r²SCAN+rVV10": {"highest_filled": -4.25, "lowest_empty": -0.89}, "HSE06-D3(BJ)": {"highest_filled": -4.86, "lowest_empty": -0.87}}, "dipole_e_Å": 0.55, "other_bonds_since_the_reactants": "O114–Ta155 formed"}, {"state": "the leaving gas", "is": "a molecule of C₄H₁₁N", "lengths_Å": {"H135–N172": 1.02}, "bonded_neighbours_Å": {"H135": "N172 1.02", "N172": "H135 1.02, C173 1.46, C171 1.46"}, "bader_charges_e": {"H135": 0.33, "N172": -1.04}, "homo_lumo_gap_eV": {"r²SCAN+rVV10": 5.15, "HSE06-D3(BJ)": 5.58}}]}, "structures": {"about": "Positions in Å of the reacting groups and the atoms that hold them, with the vacuum along +z. The slab is periodic in its plane, so two bonded atoms may be printed a cell apart. The minima and saddles are r²SCAN+rVV10's.", "the path's start": "Al100 1.80 5.19 11.38; Al109 3.57 3.13 11.72; Al110 2.68 7.80 11.72; O114 1.56 6.66 12.61; O128 3.18 4.66 12.62; H135 1.98 6.35 13.42; H151 3.93 5.27 12.63; Ta155 4.90 6.38 17.42; C156 8.51 7.24 15.94; C157 7.51 8.11 16.71; C158 8.14 8.60 18.02; C159 7.14 9.32 15.83; N160 6.34 7.34 16.99; H161 8.79 6.37 16.54; H162 9.42 7.80 15.70; H163 8.04 6.90 15.01; H164 9.06 9.16 17.82; H165 8.38 7.75 18.66; H166 7.45 9.25 18.55; H167 6.36 9.91 16.31; H168 6.78 8.95 14.86; H169 8.02 9.95 15.66; C170 2.81 9.71 16.19; C171 3.30 8.38 15.64; N172 3.31 7.28 16.61; C173 1.99 6.87 17.07; C174 1.12 6.22 15.99; H175 3.40 10.01 17.06; H176 1.76 9.67 16.49; H177 2.91 10.48 15.42; H178 4.33 8.50 15.30; H179 2.70 8.13 14.76; H180 1.45 7.71 17.52; H181 2.12 6.15 17.89; H182 1.66 5.39 15.53; H183 0.85 6.93 15.21; H184 0.19 5.84 16.42; C185 3.53 2.93 15.63; C186 3.98 3.63 16.91; N187 5.15 4.50 16.76; C188 6.32 3.88 16.17; C189 6.89 2.72 16.99; H190 2.57 2.44 15.80; H191 4.24 2.16 15.33; H192 3.41 3.64 14.81; H193 4.15 2.88 17.70; H194 3.14 4.25 17.26; H195 6.09 3.50 15.16; H196 7.08 4.65 16.05; H197 6.18 1.90 17.09; H198 7.78 2.33 16.49; H199 7.17 3.06 17.99; C200 4.87 4.19 20.62; C201 3.98 5.31 20.07; N202 4.74 6.36 19.41; C203 5.29 7.35 20.33; C204 4.31 8.49 20.61; H205 5.60 4.58 21.33; H206 5.41 3.72 19.80; H207 4.27 3.44 21.13; H208 3.37 5.74 20.88; H209 3.26 4.87 19.37; H210 5.57 6.87 21.27; H211 6.20 7.76 19.91; H212 4.72 9.20 21.33; H213 4.08 9.02 19.69; H214 3.36 8.11 21.01", "saddle 1": "Al100 1.74 5.20 11.34; Al109 3.59 3.13 11.77; Al110 2.68 7.77 11.73; O114 1.55 6.62 12.54; O128 3.29 4.58 12.96; H135 1.67 6.29 13.45; H151 4.04 5.20 12.80; Ta155 3.39 4.61 15.49; C156 6.89 6.57 15.91; C157 5.46 6.94 16.34; C158 5.44 7.10 17.86; C159 5.11 8.29 15.69; N160 4.51 5.93 15.90; H161 7.24 5.68 16.43; H162 7.56 7.39 16.17; H163 6.93 6.43 14.83; H164 6.19 7.84 18.15; H165 5.67 6.17 18.36; H166 4.46 7.46 18.21; H167 4.05 8.52 15.78; H168 5.41 8.25 14.64; H169 5.69 9.09 16.16; C170 1.47 7.55 16.88; C171 1.45 7.07 15.44; N172 1.52 5.61 15.24; C173 0.38 4.92 15.88; C174 -1.02 5.47 15.61; H175 2.36 7.18 17.40; H176 0.59 7.22 17.44; H177 1.48 8.64 16.91; H178 2.28 7.53 14.90; H179 0.54 7.46 14.95; H180 0.53 4.91 16.96; H181 0.40 3.87 15.56; H182 -1.24 5.56 14.55; H183 -1.16 6.45 16.07; H184 -1.75 4.80 16.08; C185 5.28 0.46 15.38; C186 4.28 1.58 15.62; N187 4.70 2.94 15.25; C188 6.09 3.17 15.68; C189 6.32 3.15 17.19; H190 4.76 -0.50 15.48; H191 6.08 0.47 16.13; H192 5.71 0.51 14.39; H193 4.00 1.55 16.67; H194 3.36 1.34 15.07; H195 6.75 2.43 15.20; H196 6.41 4.14 15.29; H197 6.04 2.20 17.63; H198 7.38 3.31 17.41; H199 5.74 3.93 17.67; C200 2.50 1.80 18.55; C201 2.02 2.79 17.49; N202 2.83 4.00 17.33; C203 3.11 4.64 18.61; C204 1.88 4.98 19.46; H205 2.26 2.15 19.56; H206 3.58 1.64 18.52; H207 2.01 0.84 18.41; H208 0.98 3.05 17.73; H209 1.96 2.28 16.52; H210 3.78 4.00 19.22; H211 3.66 5.55 18.41; H212 2.21 5.48 20.38; H213 1.21 5.66 18.93; H214 1.31 4.10 19.75", "saddle 2": "Al100 1.69 5.25 11.32; Al109 3.61 3.13 11.77; Al110 2.66 7.73 11.77; O114 1.59 6.57 12.57; O128 3.42 4.56 13.08; H135 1.71 6.35 13.75; H151 4.07 5.25 12.81; Ta155 3.56 4.62 15.24; C156 7.19 6.24 15.97; C157 5.78 6.67 16.40; C158 5.72 6.68 17.93; C159 5.60 8.10 15.87; N160 4.77 5.78 15.85; H161 7.48 5.29 16.40; H162 7.91 7.00 16.31; H163 7.25 6.19 14.88; H164 6.50 7.33 18.33; H165 5.87 5.68 18.33; H166 4.76 7.05 18.28; H167 4.62 8.51 16.12; H168 5.76 8.11 14.79; H169 6.36 8.75 16.32; C170 2.28 7.75 16.94; C171 2.20 7.54 15.44; N172 1.83 6.18 15.02; C173 0.50 5.85 15.59; C174 -0.57 6.94 15.51; H175 2.95 7.02 17.39; H176 1.31 7.66 17.43; H177 2.65 8.76 17.17; H178 3.15 7.78 14.98; H179 1.49 8.26 15.01; H180 0.62 5.56 16.64; H181 0.11 4.97 15.08; H182 -0.64 7.36 14.51; H183 -0.40 7.74 16.22; H184 -1.54 6.49 15.74; C185 5.13 0.39 15.49; C186 4.27 1.64 15.69; N187 4.83 2.92 15.24; C188 6.25 3.00 15.60; C189 6.51 2.97 17.11; H190 4.51 -0.49 15.66; H191 5.96 0.35 16.19; H192 5.52 0.34 14.48; H193 4.01 1.71 16.76; H194 3.31 1.48 15.18; H195 6.81 2.20 15.11; H196 6.65 3.92 15.19; H197 6.21 2.03 17.55; H198 7.58 3.10 17.32; H199 5.96 3.77 17.60; C200 1.27 1.63 17.12; C201 1.40 2.99 16.43; N202 2.54 3.84 16.78; C203 2.81 3.96 18.21; C204 1.67 4.55 19.03; H205 1.16 1.75 18.20; H206 2.12 0.97 16.94; H207 0.37 1.15 16.75; H208 0.46 3.52 16.62; H209 1.41 2.84 15.33; H210 3.08 2.98 18.63; H211 3.70 4.59 18.32; H212 1.95 4.58 20.09; H213 1.45 5.57 18.71; H214 0.76 3.96 18.95", "the path's end": "Al100 1.67 5.26 11.29; Al109 3.61 3.14 11.78; Al110 2.63 7.70 11.78; O114 1.59 6.53 12.55; O128 3.46 4.54 13.18; H135 1.79 6.33 14.04; H151 4.00 5.31 12.87; Ta155 3.67 4.55 15.28; C156 7.28 6.20 15.98; C157 5.88 6.62 16.44; C158 5.83 6.63 17.97; C159 5.69 8.06 15.93; N160 4.86 5.73 15.90; H161 7.58 5.24 16.41; H162 8.01 6.95 16.31; H163 7.32 6.16 14.89; H164 6.62 7.28 18.36; H165 6.00 5.62 18.37; H166 4.88 6.99 18.34; H167 4.73 8.48 16.23; H168 5.79 8.07 14.84; H169 6.48 8.70 16.33; C170 2.37 7.73 17.06; C171 2.29 7.58 15.56; N172 1.90 6.23 15.11; C173 0.56 5.89 15.64; C174 -0.50 6.98 15.55; H175 3.02 6.97 17.49; H176 1.39 7.65 17.53; H177 2.77 8.71 17.33; H178 3.25 7.80 15.10; H179 1.59 8.32 15.13; H180 0.67 5.57 16.68; H181 0.20 5.01 15.10; H182 -0.54 7.39 14.54; H183 -0.33 7.79 16.26; H184 -1.48 6.54 15.77; C185 5.19 0.35 15.49; C186 4.35 1.60 15.72; N187 4.93 2.88 15.30; C188 6.35 2.95 15.63; C189 6.64 2.90 17.12; H190 4.57 -0.53 15.64; H191 6.04 0.29 16.18; H192 5.57 0.31 14.47; H193 4.09 1.65 16.79; H194 3.39 1.46 15.20; H195 6.89 2.14 15.11; H196 6.75 3.87 15.21; H197 6.34 1.95 17.57; H198 7.71 3.02 17.31; H199 6.11 3.69 17.64; C200 1.29 1.59 17.04; C201 1.44 2.97 16.38; N202 2.59 3.79 16.78; C203 2.84 3.87 18.21; C204 1.69 4.46 19.03; H205 1.13 1.69 18.11; H206 2.14 0.94 16.88; H207 0.40 1.11 16.62; H208 0.50 3.50 16.57; H209 1.47 2.84 15.29; H210 3.08 2.88 18.61; H211 3.73 4.48 18.35; H212 1.95 4.46 20.09; H213 1.49 5.49 18.74; H214 0.77 3.89 18.91"}, "notes_on_the_results": {"doubts": ["What leaves is still bonded at the path's end (Ta155–N172), yet its leaving costs little or nothing. The surface's rearrangement afterwards probably hides that cost, so the desorption energy and the largest rise may be far too low."]}, "run_times": ["search for the step's paths with the learned potential PET-MAD and D3(BJ) (214 atoms): 19,056 s on 16 vCPUs (AMD EPYC).", "first guesses at the step's saddles with the learned potential PET-MAD and D3(BJ) (214 atoms): 1,987 s on 16 vCPUs (AMD EPYC).", "searches for saddles and their ends with a learned potential, and not DFT, 3 runs (214 atoms): 56 to 487 s each on one shared H100.", "turning groups about their bonds, with no energies: 4 s on 4 vCPUs (Intel Xeon).", "relaxations with a learned potential, and not DFT, 2 runs (198 to 214 atoms): 45 to 88 s each on one shared H100.", "checks of the proposed structures with the learned potential PET-MAD and D3(BJ), 2 runs (214 atoms): 172 to 2,692 s each on 8 vCPUs (AMD EPYC).", "r²SCAN+rVV10 relaxation in our DFT code, with the learned potential PET-MAD choosing the steps, 10 runs (154 to 214 atoms): 34 to 781 s each on 16 vCPUs (AMD EPYC, Intel Xeon).", "r²SCAN+rVV10 single point in our DFT code, with a search for lower electronic states, 16 runs (154 to 214 atoms): 51 to 320 s each on 16 vCPUs (AMD EPYC, Intel Xeon).", "r²SCAN+rVV10 relaxation of a molecule in our DFT code, with the learned potential PET-MAD choosing the steps (60 atoms): 102 s on 16 vCPUs (AMD EPYC).", "r²SCAN+rVV10 single point of a molecule in our DFT code, with a search for lower electronic states (60 atoms): 69 s on 16 vCPUs (AMD EPYC).", "r²SCAN+rVV10 search for saddles and their ends in our DFT code, with the learned potential PET-MAD choosing the steps (214 atoms): 3,352 s on 16 vCPUs (Intel Xeon).", "search for the lowest product with the learned potential PET-MAD and D3(BJ) (214 atoms): 1,731 s on 16 vCPUs (AMD EPYC).", "r²SCAN+rVV10 relaxation of a molecule in our DFT code, with the learned potential PET-MAD choosing the steps, 2 runs (16 atoms): 28 to 47 s each on 8 vCPUs (AMD EPYC).", "r²SCAN+rVV10 single point of a molecule in our DFT code, with a search for lower electronic states, 2 runs (16 atoms): 32 to 41 s each on 8 vCPUs (AMD EPYC).", "rev-vdW-DF2 single point in our DFT code, with a search for lower electronic states, 3 runs (154 to 214 atoms): 34 to 112 s each on 16 vCPUs (AMD EPYC).", "RPBE single point in our DFT code, with a search for lower electronic states, 3 runs (154 to 214 atoms): 23 to 117 s each on 16 vCPUs (AMD EPYC, Intel Xeon).", "HSE06-D3(BJ) single point in our DFT code, with a search for lower electronic states (198 atoms): 584 s on 16 vCPUs (Intel Xeon Platinum 8375C).", "ωB97M-V single point in our DFT code, with a search for lower electronic states (198 atoms): 1,156 s on 16 vCPUs (AMD EPYC).", "rev-vdW-DF2 single point of a molecule in our DFT code, with a search for lower electronic states (60 atoms): 58 s on 16 vCPUs (AMD EPYC).", "RPBE single point of a molecule in our DFT code, with a search for lower electronic states (60 atoms): 29 s on 16 vCPUs (AMD EPYC).", "HSE06-D3(BJ) single point of a molecule in our DFT code, with a search for lower electronic states (60 atoms): 14 s on one H200.", "ωB97M-V single point of a molecule in our DFT code, with a search for lower electronic states (60 atoms): 56 s on one H200.", "rev-vdW-DF2 single point of a molecule in our DFT code, with a search for lower electronic states (16 atoms): 27 s on 8 vCPUs (AMD EPYC).", "RPBE single point of a molecule in our DFT code, with a search for lower electronic states (16 atoms): 11 s on 8 vCPUs (AMD EPYC).", "HSE06-D3(BJ) single point of a molecule in our DFT code, with a search for lower electronic states (16 atoms): 40 s on 8 vCPUs (AMD EPYC).", "ωB97M-V single point of a molecule in our DFT code, with a search for lower electronic states (16 atoms): 80 s on 8 vCPUs (AMD EPYC).", "HSE06-D3(BJ) single point in our DFT code, with a search for lower electronic states (154 atoms): 17 s on one H200.", "ωB97M-V single point in our DFT code, with a search for lower electronic states (154 atoms): 31 s on one H200.", "rev-vdW-DF2 single points on 5 structures in our DFT code, with a search for lower electronic states (214 atoms): 1,029 s on 16 vCPUs (Intel Xeon).", "RPBE single points on 5 structures in our DFT code, with a search for lower electronic states (214 atoms): 695 s on 16 vCPUs (Intel Xeon).", "HSE06-D3(BJ) single points on 5 structures in our DFT code, with a search for lower electronic states (214 atoms): 1,810 s on 16 vCPUs (AMD EPYC).", "ωB97M-V single points on 5 structures in our DFT code, with a search for lower electronic states (214 atoms): 5,809 s on 16 vCPUs (AMD EPYC).", "r²SCAN+rVV10 force constants by finite differences in our DFT code, 8 runs (60 to 214 atoms): 368 to 2,376 s each on 16 vCPUs (AMD EPYC, Intel Xeon).", "r²SCAN+rVV10 force constants by finite differences in our DFT code (16 atoms): 196 s on 8 vCPUs (AMD EPYC).", "HSE06-D3(BJ) single point in our DFT code, with a search for lower electronic states (214 atoms): 21 s on one H100.", "ωB97M-V single point in our DFT code, with a search for lower electronic states (214 atoms): 36 s on one H100."]}